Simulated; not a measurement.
{"formula": "HgCdTe2", "space_group": "Cm", "property": "Raman spectrum", "method": {"name": "harmonic modes at Γ, from force constants by displacements in r²SCAN+rVV10, and Born charges and Raman tensors by perturbation theory in r²SCAN, with Placzek's formula for a powder's areas at 532 nm and 300 K, off resonance", "program": "The DFT code, with our own scripts for the modes, their symmetries and their areas", "known_error": "In our tests on 40 insulators, half of 110 measured Raman lines were met within 1.4%, and nine in ten within 7%."}, "notes": ["Strongest means of largest area. Widths aren't calculated, and a narrow line may stand taller.", "Only a few kinds of bond are examined in naming a mode's motion, so it may also stretch others.", "Stability away from Γ wasn't calculated.", "The values leave out spin–orbit coupling.", "The remaining notes are on the crystal's structure and ground state.", "The ground state's two gaps alone don't show whether spin–orbit coupling has inverted the bands.", "With spin–orbit coupling a gap in r²SCAN+rVV10 is usually too narrow, unless the bands are inverted, so it needn't be nearer the real one than the gap without."], "caution": "Some of these results are doubtful; see the notes after them.", "structure": {"cell": {"a": 17.09, "b": 4.605, "c": 7.965, "beta": 117.7}, "sites": [["Hg", "2a", 0, 0, 0], ["Hg", "2a", 0.25, 0, 0.5845], ["Cd", "2a", 0.4999, 0, 0.4989], ["Cd", "2a", 0.7499, 0, 0.0842], ["Te", "2a", 0.1871, 0, 0.1875], ["Te", "2a", 0.437, 0, 0.77], ["Te", "2a", 0.6866, 0, 0.688], ["Te", "2a", 0.9367, 0, 0.271]], "relaxed_in": "r²SCAN+rVV10", "starting_structure": "a calculated one from the Alexandria database"}, "values": {"lines_allowed_by_symmetry": 21, "strongest_line_cm-1": null, "strongest_line_percent_of_area": null, "strongest_line_efficiency_1e-9_per_cm_per_sr": null, "total_efficiency_1e-9_per_cm_per_sr": null, "lines": [{"frequency_cm-1": 17, "symmetry": "A″", "area_percent_of_strongest": null, "kinetic_energy_and_motion": "Hg 71%, Te 27%"}, {"frequency_cm-1": 18, "symmetry": "A′", "area_percent_of_strongest": null, "kinetic_energy_and_motion": "Hg 58%, Te 31%"}, {"frequency_cm-1": 23, "symmetry": "A′", "area_percent_of_strongest": null, "kinetic_energy_and_motion": "Hg 37%, Te 32%, Cd 31%"}, {"frequency_cm-1": 24, "symmetry": "A″", "area_percent_of_strongest": null, "kinetic_energy_and_motion": "Hg 35%, Te 34%, Cd 31%"}, {"frequency_cm-1": 25, "symmetry": "A′", "area_percent_of_strongest": null, "kinetic_energy_and_motion": "Te 35%, Cd 35%, Hg 30%"}, {"frequency_cm-1": 28, "symmetry": "A″", "area_percent_of_strongest": null, "kinetic_energy_and_motion": "Cd 53%, Te 44%"}, {"frequency_cm-1": 88, "symmetry": "A′", "area_percent_of_strongest": null, "kinetic_energy_and_motion": "Hg 63%, Cd 20%, Te 17%"}, {"frequency_cm-1": 93, "symmetry": "A′", "area_percent_of_strongest": null, "kinetic_energy_and_motion": "Hg 55%, Te 25%, Cd 20%; stretches Hg–Te"}, {"frequency_cm-1": 100, "symmetry": "A′", "area_percent_of_strongest": null, "kinetic_energy_and_motion": "Cd 38%, Te 35%, Hg 27%"}, {"frequency_cm-1": 117, "symmetry": "A′", "area_percent_of_strongest": null, "kinetic_energy_and_motion": "Te 66%, Hg 28%; stretches Hg–Te"}, {"frequency_cm-1": 117, "symmetry": "A″", "area_percent_of_strongest": null, "kinetic_energy_and_motion": "Te 67%, Hg 29%; stretches Hg–Te"}, {"frequency_cm-1": 121, "symmetry": "A″", "area_percent_of_strongest": null, "kinetic_energy_and_motion": "Te 73%, Hg 25%; stretches Hg–Te"}, {"frequency_cm-1": 126, "symmetry": "A′", "area_percent_of_strongest": null, "kinetic_energy_and_motion": "Te 73%, Cd 18%; stretches Hg–Te"}, {"frequency_cm-1": 128, "symmetry": "A′", "area_percent_of_strongest": null, "kinetic_energy_and_motion": "Te 76%; stretches Hg–Te"}, {"frequency_cm-1": 135, "symmetry": "A′", "area_percent_of_strongest": null, "kinetic_energy_and_motion": "Te 81%; stretches Hg–Te and Cd–Te"}, {"frequency_cm-1": 140, "symmetry": "A′", "area_percent_of_strongest": null, "kinetic_energy_and_motion": "Te 57%, Cd 42%; stretches Cd–Te"}, {"frequency_cm-1": 142, "symmetry": "A′", "area_percent_of_strongest": null, "kinetic_energy_and_motion": "Te 64%, Cd 34%; stretches Cd–Te"}, {"frequency_cm-1": 145, "symmetry": "A″", "area_percent_of_strongest": null, "kinetic_energy_and_motion": "Te 56%, Cd 44%; stretches Cd–Te"}, {"frequency_cm-1": 146, "symmetry": "A″", "area_percent_of_strongest": null, "kinetic_energy_and_motion": "Te 54%, Cd 46%; stretches Cd–Te"}, {"frequency_cm-1": 147, "symmetry": "A′", "area_percent_of_strongest": null, "kinetic_energy_and_motion": "Te 60%, Cd 40%; stretches Cd–Te"}, {"frequency_cm-1": 148, "symmetry": "A′", "area_percent_of_strongest": null, "kinetic_energy_and_motion": "Te 58%, Cd 41%; stretches Cd–Te"}], "optical_modes_by_where_symmetry_allows_them": {"Raman and infrared": "14A′ + 7A″"}, "mean_electronic_permittivity": 10.11}, "ground_state": {"method": "r²SCAN+rVV10", "program": "dft", "energy_above_hull_meV_per_atom": 9, "magnetic_order": "none"}, "notes_on_the_results": {"notes": ["In r²SCAN+rVV10 the least direct gap is only 0.32 eV, under our limit of 0.7 eV, below which a response of third order depends strongly on the gap, and may not be converged. So the lines' areas are unsettled, and nothing that rests on them counts as a value.", "Its lines under 50 cm⁻¹ aren't counted among the strongest, in the shares or in the efficiencies. They lie close to the laser's own line, and their areas go nearly as the inverse square of an unsure frequency. As calculated, and in percent of the strongest line above 50 cm⁻¹, those areas are under 1 at 17, 162 at 18, 500 at 23, 117 at 24, 267 at 25 and 320 at 28 cm⁻¹.", "By the unsettled areas, the line of largest area above 50 cm⁻¹, at 93 cm⁻¹ and of symmetry A′, has an efficiency of 537 × 10⁻⁹ per cm and steradian, and 22% of the area of all the transverse lines above 50 cm⁻¹. Together, they have 2398 × 10⁻⁹ per cm and steradian.", "In the vibration at 93 cm⁻¹, with the largest move of an atom taken as 0.1 Å, the first-order changes of length include −0.01 to +0.04 Å for Cd–Te (2.82 to 2.83 Å long) and −0.09 to +0.09 Å for Hg–Te (2.83 Å long).", "For the three strongest lines above 50 cm⁻¹ by the unsettled areas, the sites with at least 15% of the kinetic energy are: Hg2 (32%) and Hg1 (24%) in the A′ line at 93 cm⁻¹; Hg1 (35%) and Hg2 (28%) in the A′ line at 88 cm⁻¹; Te1 (45%) in the A′ line at 135 cm⁻¹. An element's sites are numbered in the structure's order.", "With a least direct gap of only 0.32 eV in r²SCAN+rVV10, the Raman strengths are rough, and in our test a gap of 1.2 eV gave ZnO the wrong strongest line. They grow fast as a gap narrows, so any error in the gap shows in them, and a laser of 2.33 eV that is near the real gap, or above it, gives other strengths, by resonance.", "The lowest frequency is too near zero to tell whether the crystal would distort, since for such a vibration a real one under 20 cm⁻¹ can't be told from an imaginary one.", "Polar modes are given at their transverse frequencies, with only the Raman area that is scattered within about 15 cm⁻¹ of those. Their longitudinal and oblique waves scatter at other frequencies, up to 157 cm⁻¹, and are left out of the lines, the total and the shares.", "The remaining notes are on the crystal's structure and ground state.", "Another structure of this formula, one from the Materials Project in space group R3m, lies 5 meV per atom below the crystal.", "In r²SCAN+rVV10, a gap as narrow as this crystal's is often half the real one, or less."]}, "run_times": {"this_property": ["r²SCAN+rVV10 finite-difference Γ-point phonons with their ground state (8 atoms, 135 k-points): 3.3 min on 16 vCPUs (AMD EPYC).", "r²SCAN DFPT permittivity and Born charges with their ground state (8 atoms, 135 k-points, 675-point k-mesh for the density and further k-points of its own for the field's response): 2.4 min on 16 vCPUs (AMD EPYC).", "r²SCAN DFPT Raman tensors and χ⁽²⁾ with their ground state (8 atoms, 75 k-points, 486-point k-mesh for the density and further k-points of its own for the field's response): 32 min on 16 vCPUs (AMD EPYC).", "Together these used 10 vCPU-hours."]}}